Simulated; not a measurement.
{"material": "amorphous SiO₂/largely crystalline HfO₂ with an oxide layer of 75% W and 25% Ge", "family": "dipole layers between amorphous silica and largely crystalline hafnia", "design": {"dopant": "W", "codopant": "Ge", "share": 25}, "added_cations_1e14_per_cm2": {"Ge": 1.81, "W": 5.44}, "method": "Learned potentials made this structure. NEP89 quenched the two films, and PET-MAD relaxed them, and then, with every mass set to 25 u, melted the middle of the stack at 5000 K, held it at 3200 K for 4.5 ps, cooled it to 1400 K in 9 ps and then to 100 K, and relaxed it. r²SCAN at 500 eV (PAW, Γ point, dipole correction) then relaxed it for up to 12 steps, towards 0.12 eV/Å. Atoms tagged 0 stayed where the potentials put them, and those tagged 2 moved as one body. The undoped stacks' and crystalline oxides' values were calculated beforehand in the DFT code, with the same PAW files. A threshold shift is the vacuum step of a blank, which is the same stack with a layer of HfO₂, less this stack's.", "check_against_measurements": "This method missed its check: for six elements, differences between mean shifts were 0.32 V off, where 0.25 was allowed and predicting no change gives 0.44. That supports a large change's direction, and not its size. The other quantities are unchecked. No measured shift was compared for Ge. No measured shift was compared for W.", "limits": "There is no silicon channel, gate metal or fixed charge, and the layer was put at the interface by hand. The potentials have no explicit long-range electrostatics. PET-MAD's energies favour large dipoles more than r²SCAN's do, so it probably exaggerates differences between layers. The slab's free faces can set its gap. The melt's height is fixed by an assumed volume for each oxide, which the added thickness mostly repeats.", "note": "This is one small glass. Its step scatters from glass to glass by 0.6 to 1.2 V, depending on the layer, so only the mean of many is a prediction. A state's shares are as the DFT code divides it among the atoms, and another division would give other shares.", "zero_of_the_shifts": "The blank only adds HfO₂ to HfO₂, which should shift nothing, yet its vacuum step lies 0.26 ± 0.05 V from that of the stack with no layer, for an unknown cause. So the zero of these shifts is unsure by about that much, and those from the blank were mostly more negative than the measured ones.", "threshold_shift_of_all_cells_V": {"mean": -0.291, "standard_error": 0.09, "cells": 120, "mean_from_the_stack_with_no_layer": -0.028}, "r2SCAN": {"vacuum_step_hafnia_less_silica_eV": -1.866, "slab_gap_eV": 2.637, "highest_filled_state_shares": {"O": 0.95, "Si": 0.05, "Hf": 0.0, "W": 0.0, "Ge": 0.0}, "lowest_empty_state_shares": {"O": 0.39, "Si": 0.0, "Hf": 0.06, "W": 0.55, "Ge": 0.0}, "threshold_shift_V": 0.859, "largest_force_left_eV_per_angstrom": 0.076, "dopants": {"Ge": {"effective_coordination_number": 4.64, "oxygen_bond_angstrom": 1.806, "share_of_its_oxygens_on_Si": 0.1, "share_of_its_oxygens_on_Hf": 0.8}, "W": {"effective_coordination_number": 4.19, "oxygen_bond_angstrom": 1.807, "share_of_its_oxygens_on_Si": 0.08, "share_of_its_oxygens_on_Hf": 0.73}}, "Si_O_Si_bridges": 47, "oxygens_on_one_Si": 3, "O_O_bonds": 0}, "structure_from_the_learned_potentials": {"cell_angstrom": [10.5, 10.5, 30.0], "elements": "O Si O Si O O O O O O Si O Si O O O O Si O Si O O O Si O O Si O O O O Si Si Si O O Si O Si O O O O O O O Si Si Si O Si O Si Si O Si O O O O Si O Si Si O O O O O O Si O O Hf O O Hf Hf Hf Hf O Hf O O Hf O Hf Hf Hf Hf O Hf O O O Hf O O Hf Hf O O O O O O O O O O O Hf Hf O O O O O Hf O Hf Hf O Hf Hf O O O Hf O O O O O O O Hf O O O O O O O O O O O W O W W O Ge W O O O W O O O O O O O W O O O O O Ge O", "tags": "011100111010010010100100011001100000111000110001110100000111101111111011211212222112122221111221122112222122121211212221211211122221121111121211111111111111111111111111111111", "positions_angstrom": [[3.092, 1.121, 7.377], [0.28, 8.513, 11.372], [5.347, 5.966, 9.578], [5.886, 9.354, 10.628], [2.183, 6.984, 5.586], [3.866, 6.94, 7.626], [1.661, 2.224, 9.346], [10.352, 7.63, 10.087], [2.866, 0.911, 11.311], [9.058, 6.115, 8.295], [2.816, 9.916, 10.599], [5.565, 9.463, 7.218], [1.804, 0.98, 8.342], [0.526, 5.096, 9.798], [3.583, 2.873, 5.563], [0.832, 9.074, 6.224], [9.3, 1.331, 9.72], [8.568, 6.41, 6.784], [1.972, 10.134, 9.218], [7.041, 9.083, 7.78], [3.903, 4.361, 7.86], [10.265, 7.672, 12.671], [1.005, 6.893, 7.897], [4.42, 4.039, 6.346], [9.868, 6.897, 5.895], [5.916, 7.943, 11.437], [6.894, 1.787, 11.717], [9.535, 0.22, 5.216], [8.294, 2.97, 7.845], [0.447, 1.792, 11.724], [4.31, 9.485, 10.203], [8.001, 0.454, 5.749], [0.483, 0.132, 5.951], [3.167, 1.306, 5.772], [6.786, 10.088, 5.011], [8.024, 4.979, 6.162], [1.796, 5.033, 10.802], [7.44, 5.878, 11.151], [8.192, 4.505, 11.575], [7.524, 7.674, 7.026], [7.779, 2.079, 5.57], [0.487, 0.898, 7.398], [6.891, 9.043, 9.366], [9.408, 5.046, 12.533], [7.997, 10.326, 7.278], [5.934, 3.531, 6.552], [3.774, 6.914, 5.982], [8.28, 2.566, 9.406], [1.826, 2.11, 10.955], [1.887, 8.844, 11.406], [7.532, 3.424, 6.494], [5.081, 5.72, 12.308], [3.947, 5.738, 8.733], [5.308, 9.598, 5.621], [4.627, 8.132, 5.27], [0.841, 7.464, 6.373], [4.285, 0.281, 5.204], [6.851, 2.13, 10.065], [6.405, 0.091, 11.475], [9.957, 9.877, 11.353], [9.633, 0.94, 11.266], [4.343, 5.45, 5.518], [10.461, 6.414, 9.039], [5.935, 6.39, 11.031], [8.823, 3.84, 10.246], [1.451, 5.819, 12.161], [2.322, 3.593, 11.355], [2.917, 5.798, 9.952], [8.414, 1.337, 12.225], [1.712, 0.873, 5.139], [0.055, 6.104, 12.941], [7.151, 3.465, 12.197], [3.732, 3.048, 22.982], [3.229, 6.478, 20.659], [10.427, 3.998, 18.949], [8.932, 8.295, 24.937], [7.277, 6.646, 17.01], [10.229, 3.043, 24.565], [2.318, 8.296, 23.464], [4.981, 3.044, 24.567], [6.453, 10.044, 23.175], [3.676, 9.969, 20.909], [10.305, 1.552, 20.734], [8.982, 6.543, 22.979], [8.916, 10.185, 20.71], [8.932, 1.297, 24.937], [10.229, 6.543, 24.565], [10.23, 10.043, 24.566], [7.566, 1.294, 23.461], [7.181, 10.251, 16.899], [5.302, 10.188, 17.747], [9.3, 3.336, 20.861], [2.432, 1.162, 21.386], [8.981, 10.043, 22.98], [3.683, 8.297, 24.94], [2.573, 3.044, 15.381], [5.355, 7.374, 17.366], [3.683, 4.8, 24.941], [2.317, 4.797, 23.465], [9.194, 6.586, 20.731], [7.108, 3.296, 15.109], [0.874, 4.794, 24.987], [3.683, 1.297, 24.94], [8.933, 4.796, 24.938], [1.204, 6.546, 23.176], [3.812, 4.444, 14.648], [8.983, 3.044, 22.979], [6.126, 8.293, 24.985], [3.669, 1.468, 14.859], [6.454, 3.043, 23.176], [7.719, 1.312, 21.272], [4.98, 10.043, 24.566], [6.554, 1.603, 19.583], [0.421, 7.097, 17.06], [6.125, 1.294, 24.988], [2.764, 4.656, 21.383], [1.204, 3.044, 23.178], [1.204, 10.046, 23.177], [7.567, 4.794, 23.462], [2.489, 10.267, 19.249], [2.316, 1.295, 23.466], [6.524, 4.938, 19.67], [2.886, 7.579, 18.91], [7.566, 8.294, 23.462], [1.107, 8.455, 18.354], [1.08, 4.358, 16.455], [2.601, 8.286, 21.414], [3.732, 10.045, 22.982], [4.98, 6.543, 24.565], [6.453, 6.544, 23.175], [3.733, 6.547, 22.981], [7.689, 4.86, 21.315], [4.866, 8.824, 19.849], [0.875, 8.294, 24.989], [5.06, 6.068, 20.275], [0.188, 7.36, 19.785], [3.693, 2.852, 20.924], [7.849, 3.192, 19.384], [9.333, 2.743, 16.742], [0.875, 1.293, 24.989], [6.524, 4.681, 17.538], [6.125, 4.793, 24.987], [2.424, 5.205, 18.956], [0.078, 9.922, 19.582], [0.94, 1.734, 15.171], [4.956, 1.088, 20.744], [2.177, 2.611, 19.599], [6.138, 10.353, 15.122], [4.939, 0.539, 13.964], [7.782, 0.018, 18.994], [10.41, 1.038, 16.462], [7.632, 3.371, 16.714], [8.787, 0.478, 15.882], [1.184, 0.94, 19.737], [4.301, 8.656, 18.019], [5.629, 1.813, 12.882], [0.465, 9.907, 16.872], [2.982, 2.987, 17.208], [1.561, 3.854, 18.306], [6.313, 6.168, 15.107], [4.174, 9.753, 13.157], [10.264, 4.95, 21.236], [8.771, 5.316, 16.39], [7.914, 8.451, 16.795], [0.401, 5.881, 14.489], [2.951, 8.967, 16.926], [4.836, 5.868, 14.126], [3.856, 7.212, 14.406], [6.763, 1.884, 17.4], [8.224, 8.374, 21.236], [7.888, 6.382, 19.024], [0.67, 1.665, 18.054], [10.469, 5.746, 16.139], [5.237, 3.323, 19.727]]}, "structure_after_r2SCAN": {"cell_angstrom": [10.5, 10.5, 30.0], "elements": "O Si O Si O O O O O O Si O Si O O O O Si O Si O O O Si O O Si O O O O Si Si Si O O Si O Si O O O O O O O Si Si Si O Si O Si Si O Si O O O O Si O Si Si O O O O O O Si O O Hf O O Hf Hf Hf Hf O Hf O O Hf O Hf Hf Hf Hf O Hf O O O Hf O O Hf Hf O O O O O O O O O O O Hf Hf O O O O O Hf O Hf Hf O Hf Hf O O O Hf O O O O O O O Hf O O O O O O O O O O O W O W W O Ge W O O O W O O O O O O O W O O O O O Ge O", "tags": "011100111010010010100100011001100000111000110001110100000111101111111011211212222112122221111221122112222122121211212221211211122221121111121211111111111111111111111111111111", "positions_angstrom": [[3.092, 1.121, 7.377], [0.284, 8.514, 11.366], [5.339, 5.941, 9.589], [5.873, 9.329, 10.627], [2.183, 6.984, 5.586], [3.866, 6.94, 7.626], [1.643, 2.224, 9.342], [10.329, 7.66, 10.073], [2.82, 0.905, 11.317], [9.058, 6.115, 8.295], [2.808, 9.91, 10.597], [5.565, 9.463, 7.218], [1.804, 0.98, 8.342], [0.502, 5.127, 9.846], [3.583, 2.873, 5.563], [0.832, 9.074, 6.224], [9.297, 1.342, 9.735], [8.568, 6.41, 6.784], [1.966, 10.136, 9.219], [7.041, 9.083, 7.78], [3.903, 4.361, 7.86], [10.268, 7.658, 12.657], [1.005, 6.893, 7.897], [4.42, 4.039, 6.346], [9.868, 6.897, 5.895], [5.85, 7.917, 11.437], [6.875, 1.759, 11.711], [9.535, 0.22, 5.216], [8.294, 2.97, 7.845], [0.422, 1.843, 11.733], [4.308, 9.511, 10.19], [8.001, 0.454, 5.749], [0.483, 0.132, 5.951], [3.167, 1.306, 5.772], [6.786, 10.088, 5.011], [8.024, 4.979, 6.162], [1.79, 5.045, 10.825], [7.367, 5.854, 11.238], [8.159, 4.489, 11.593], [7.524, 7.674, 7.026], [7.779, 2.079, 5.57], [0.487, 0.898, 7.398], [6.883, 9.027, 9.37], [9.394, 5.028, 12.52], [7.997, 10.326, 7.278], [5.934, 3.531, 6.552], [3.774, 6.914, 5.982], [8.268, 2.564, 9.404], [1.806, 2.122, 10.948], [1.896, 8.811, 11.389], [7.532, 3.424, 6.494], [4.951, 5.664, 12.292], [3.947, 5.738, 8.733], [5.308, 9.598, 5.621], [4.627, 8.132, 5.27], [0.841, 7.464, 6.373], [4.285, 0.281, 5.204], [6.843, 2.104, 10.065], [6.406, 0.044, 11.504], [9.998, 9.899, 11.382], [9.627, 0.95, 11.28], [4.343, 5.45, 5.518], [10.456, 6.431, 9.041], [5.866, 6.358, 11.065], [8.77, 3.858, 10.239], [1.446, 5.774, 12.228], [2.325, 3.596, 11.343], [2.903, 5.804, 9.952], [8.392, 1.3, 12.235], [1.712, 0.873, 5.139], [0.023, 6.092, 12.96], [7.158, 3.418, 12.227], [3.41, 2.81, 23.03], [2.874, 6.225, 20.72], [10.136, 3.754, 19.005], [8.61, 8.057, 24.984], [6.951, 6.394, 17.013], [9.907, 2.805, 24.613], [1.996, 8.058, 23.512], [4.659, 2.806, 24.614], [6.13, 9.806, 23.222], [3.32, 9.75, 20.925], [9.972, 1.32, 20.767], [8.659, 6.305, 23.027], [8.539, 9.94, 20.717], [8.61, 1.059, 24.984], [9.907, 6.305, 24.612], [9.908, 9.805, 24.613], [7.244, 1.056, 23.509], [6.809, 10.034, 16.894], [4.89, 9.735, 17.435], [8.974, 3.114, 20.902], [2.102, 0.933, 21.433], [8.659, 9.805, 23.027], [3.361, 8.059, 24.988], [2.246, 2.888, 15.314], [4.961, 6.899, 17.453], [3.36, 4.562, 24.988], [1.994, 4.559, 23.513], [8.854, 6.371, 20.773], [6.732, 3.015, 15.185], [0.551, 4.556, 25.035], [3.36, 1.059, 24.987], [8.61, 4.558, 24.985], [0.882, 6.308, 23.224], [3.44, 4.375, 14.616], [8.661, 2.806, 23.026], [5.804, 8.055, 25.032], [3.456, 1.446, 14.694], [6.132, 2.805, 23.224], [7.399, 1.089, 21.322], [4.658, 9.805, 24.614], [6.234, 1.421, 19.671], [-0.012, 6.856, 17.183], [5.803, 1.056, 25.035], [2.402, 4.398, 21.426], [0.881, 2.806, 23.225], [0.882, 9.808, 23.224], [7.245, 4.556, 23.509], [2.079, 10.016, 19.292], [1.994, 1.057, 23.513], [6.182, 4.756, 19.723], [2.51, 7.31, 19.008], [7.244, 8.056, 23.509], [0.764, 8.226, 18.391], [0.741, 4.175, 16.457], [2.311, 8.056, 21.468], [3.41, 9.807, 23.029], [4.658, 6.305, 24.613], [6.131, 6.306, 23.222], [3.41, 6.309, 23.028], [7.337, 4.62, 21.361], [4.499, 8.684, 19.751], [0.552, 8.056, 25.036], [4.722, 5.884, 20.358], [-0.136, 7.17, 19.902], [3.337, 2.622, 20.958], [7.533, 2.986, 19.416], [8.998, 2.528, 16.766], [0.552, 1.055, 25.037], [6.226, 4.44, 17.596], [5.803, 4.555, 25.035], [2.158, 4.899, 18.959], [-0.349, 9.713, 19.533], [0.637, 1.55, 15.162], [4.607, 0.861, 20.76], [1.88, 2.324, 19.568], [5.962, 10.414, 15.038], [4.791, 0.557, 13.838], [7.33, -0.236, 19.049], [10.116, 0.806, 16.446], [7.284, 3.098, 16.781], [8.487, 0.233, 15.943], [0.806, 0.718, 19.72], [3.936, 8.27, 17.986], [5.503, 1.822, 12.75], [0.215, 9.697, 16.843], [2.623, 2.726, 17.139], [1.234, 3.594, 18.286], [5.987, 5.935, 15.125], [4.083, 9.722, 13.06], [9.91, 4.728, 21.286], [8.446, 5.114, 16.34], [7.498, 8.22, 16.797], [0.233, 5.887, 14.544], [2.516, 8.51, 16.956], [4.539, 5.746, 14.086], [3.645, 7.153, 14.346], [6.393, 1.629, 17.487], [7.862, 8.146, 21.29], [7.567, 6.16, 19.063], [0.288, 1.44, 18.071], [10.143, 5.566, 16.125], [4.919, 3.13, 19.83]]}, "run_times": ["melt and quench of 2 cells with the learned potential PET-MAD, 64 runs (174 atoms): 2,269 to 6,109 s each on 4 vCPUs (AMD EPYC, Intel Xeon).", "r²SCAN relaxation, 127 runs (174 atoms): 127 to 1,361 s each on 16 vCPUs (AMD EPYC, Intel Xeon).", "HSE06 single point, 4 runs (174 atoms): 421 to 807 s each on 16 vCPUs (AMD EPYC, Intel Xeon)."]}